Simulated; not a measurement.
{"formula": "CoIr", "space_group": "Pmmn", "property": "relaxed structure and formation energy", "method": {"name": "r²SCAN", "program": "dft", "known_error": "On magnetic metals in our tests, it missed measured formation enthalpies by 0.08 eV per atom and volumes by 2% on average. Its competing phases and elements may have used any of our builds. Put on one zero, their energies agreed within 0.13 meV per atom in nine of ten, but about one magnetic run in fifty ended in another state."}, "notes": ["A learned potential took the relaxation's first steps, and DFT finished it. No distortion of lower symmetry was looked for, except any that an order of spins or orbitals brings, so the crystal may be unstable against one.", "The values with spin–orbit coupling rest on a further run, with no atom moved and the spins started along c. All the others leave it out.", "The hull is built from a list of measured and predicted phases of these elements, in the same method. Most of those were relaxed by a learned potential and then loosely by DFT, which in a few left the potential's cell as it was.", "In our tests the cohesive energies of 22 transition metals missed by 0.4 eV per atom on average, and a compound carries its elements' errors in proportion.", "The states at the Fermi level are averaged over about 0.1 eV.", "The formation energy is relative to ferromagnetic fcc Co (lower in r²SCAN than its usual form) and fcc Ir.", "r²SCAN puts the magnetic metals Cr, Fe and Co too low in energy beside many of their compounds, so one that has been made can seem unstable, most of all where that element is among its competing phases. In our tests, the formation energies of CoSb, Co₂P, Zr₂Co, HfCo₂, FeGe, FeSi and Cr₃Si lay about 0.1 to 0.2 eV per atom above measured ones, but those of Pt's alloys with Cr or Fe (CrPt₃, FePt, FePt₃ and Fe₃Pt) lay about as far below.", "r²SCAN can give a metal moments that are too large, or that the real one lacks, and can choose the wrong order."], "values": {"formation_energy_eV_per_atom": 0.059, "energy_above_hull_meV_per_atom": 59, "cohesive_energy_eV_per_atom": 5.87, "band_gap_eV": 0.0, "states_at_fermi_level_per_eV_per_atom": 1.07, "unenhanced_sommerfeld_coefficient_mJ_per_K2_per_mol_of_atoms": 2.52, "density_g_per_cm3": 16.42, "volume_Å3_per_atom": 12.7, "magnetic_order": "antiferromagnetic", "kind_of_order_is_decided_in_this_method": true, "net_moment_μB_per_formula_unit": 0.0, "formation_energy_with_spin_orbit_eV_per_atom": 0.051, "band_gap_with_spin_orbit_eV": 0.0, "states_at_fermi_level_with_spin_orbit_per_eV_per_atom": 1.01, "dimensions_of_bonding": 3, "is_polar": false, "nearest_neighbours_Å": {"Co–Ir": 2.51}, "neighbours": {"Co": "6 Ir (1 at 2.51, 4 at 2.60 and 1 at 2.72 Å) and 6 Co (4 at 2.56 and 2 at 2.67 Å) [cuboctahedron]", "Ir": "6 Co (1 at 2.51, 4 at 2.60 and 1 at 2.72 Å) and 6 Ir at 2.67 Å [cuboctahedron]"}, "lowest_mixture_of_other_formulas": [{"formula": "Co", "share_of_atoms": 0.5}, {"formula": "Ir", "share_of_atoms": 0.5}], "energy_above_that_mixture_meV_per_atom": 59}, "structure": {"origin_choice": 2, "cell": {"a": 2.669, "b": 3.639, "c": 5.231}, "sites": [["Co", "2a", 0.25, 0.25, 0.1161], ["Ir", "2a", 0.25, 0.25, 0.6367]], "relaxed_in": "r²SCAN", "before_relaxation": {"source": "a calculated one from the Alexandria database", "space_group": "Pmmn", "origin_choice": 2, "cell": {"a": 2.671, "b": 3.695, "c": 5.181}, "sites": [["Co", "2a", 0.25, 0.25, 0.118], ["Ir", "2a", 0.25, 0.25, 0.6332]]}}, "notes_on_the_results": {"notes": ["Another structure of this formula, one from the Materials Project in space group P-6m2, lies 48 meV per atom below the crystal. That structure has a formation energy of 0.011 eV per atom and 12.9 Å³ per atom, and is listed with 2 atoms in its primitive cell. On its own mesh of k-points, that structure's gap is zero in r²SCAN."]}, "run_times": {"relaxation_and_ground_state": ["The learned potential PET-OMat, first guess at the structure, which DFT may not use (4 atoms): 14 s on 4 vCPUs (AMD EPYC).", "r²SCAN single point, 16 runs: from 11 s (4 atoms, 180 k-points, spin-polarised) to 1.7 min (8 atoms, 360 k-points, spin-polarised, light settings) on 4 vCPUs (Intel Xeon), summing to 8.2 min.", "r²SCAN single point (8 atoms, 864 k-points, spin-polarised): 13 s on 16 vCPUs (Intel Xeon).", "r²SCAN relaxation, 4 runs (spin-polarised): from 7 s (8 atoms, 360 k-points, 6 steps) to 64 s (4 atoms, 3,978 k-points, 10 steps) on 16 vCPUs, summing to 94 s.", "r²SCAN single point with band energies (8 atoms, 864 k-points, bands at 358 k-points, spin-polarised): 78 s on 16 vCPUs (Intel Xeon).", "r²SCAN single point with density of states (8 atoms, 192 k-points, 1,536-point k-mesh for the density of states, spin-polarised): 19 s on 16 vCPUs (Intel Xeon).", "r²SCAN+SOC single point with density of states (8 atoms, 192 k-points, 1,536-point k-mesh for the density of states): 39 s on 16 vCPUs (Intel Xeon).", "Together these used 99 vCPU-minutes."]}}